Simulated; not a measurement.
{"formula": "CdNiSnO4", "space_group": "Imma", "property": "electric field gradients and quadrupole couplings", "method": {"name": "r²SCAN+U (U = 2.4 eV on Ni)", "program": "our DFT code", "known_error": "In our tests on 74 crystals, none a known magnet or with a U, 83 quadrupole couplings lay typically 10% from the measured ones, but small ones can be far off, and in four salts with nearly degenerate d orbitals Fe's Mössbauer splittings were mostly 1.6 to 3 times too large."}, "notes": ["The gradients are for atoms at rest. Vzz is the tensor's principal value of largest size. A coupling is the size of eQVzz/h, for the isotope's tabulated quadrupole moment Q (Stone, IAEA, INDC(NDS)-0833, 2021). A site's number counts its element's sites in the structure's order.", "Spin–orbit coupling is left out, which can move the gradients at and beside Sn. In our tests it moved some heavy elements' by next to nothing, and Bi's in Bi₂Se₃ by over half.", "The gradient at Ni is less sure than the known error says. In our repeats of gradients over 0.3 × 10²¹ V/m² that passed our other checks, our DFT code's and VASP's sizes differed by over a quarter at 17 of 48 sites of Ni and 12 of 44 of Ir, against 4% of all others.", "The gradients are those of the magnetic state, whose order, uneven filling of the orbitals or slight distortion can give a site a gradient or an asymmetry that the structure's symmetry forbids. Where it makes a site's atoms differ, the largest is given. An NQR line leaves out the hyperfine field of that order, which would split it.", "The remaining notes are on the crystal's structure and ground state.", "In our tests on oxides of divalent Mn or Ni, the gap in r²SCAN with a U was mostly too narrow, by up to 1.8 eV.", "r²SCAN+U can choose the wrong magnetic order, or give one to a crystal that really has none."], "values": {"sites": {"Cd": {"Vzz_1e21_V_per_m2": -2.66, "asymmetry": 0.69}, "Ni": {"Vzz_1e21_V_per_m2": 3.39, "asymmetry": 0.08, "isotope": "61Ni", "quadrupole_coupling_size_MHz": 13.3, "highest_NQR_line_MHz": 6.64}, "Sn": {"Vzz_1e21_V_per_m2": -11.3, "asymmetry": 0.74}, "O1": {"Vzz_1e21_V_per_m2": 3.71, "asymmetry": 0.78, "Vzz_axis": "along c (towards a neighbouring Sn)", "isotope": "17O", "quadrupole_coupling_size_MHz": 2.3, "highest_NQR_line_MHz": 0.63}, "O2": {"Vzz_1e21_V_per_m2": -3.01, "asymmetry": 0.71, "Vzz_axis": "towards a neighbouring Ni", "isotope": "17O", "quadrupole_coupling_size_MHz": 1.86, "highest_NQR_line_MHz": 0.517}}}, "structure": {"cell": {"a": 6.232, "b": 6.38, "c": 8.86}, "sites": [["Cd", "4e", 0, 0.25, 0.638], ["Ni", "4c", 0.25, 0.25, 0.25], ["Sn", "4a", 0, 0, 0], ["O", "8h", 0, 0.0332, 0.2287], ["O", "8i", 0.2196, 0.25, 0.0091]], "relaxed_in": "r²SCAN+U (U = 2.4 eV on Ni)", "starting_structure": "a calculated one from the Alexandria database"}, "ground_state": {"method": "r²SCAN+U", "program": "our DFT code", "energy_above_hull_meV_per_atom": 0, "magnetic_order": "antiferromagnetic"}, "notes_on_the_results": {"notes": ["By Löwdin's projections, O1's p orbital along the axis of Vzz holds 1.66 electrons, and the two across it 1.78 each on average; O2's p orbital along the axis of Vzz holds 1.79 electrons, and the two across it 1.69 each on average. These counts move charge from anions to cations, so they compare only between sites with like neighbours, and to about 0.03 electron. In our tests an imbalance of under 0.2 electron followed the gradient poorly."]}, "run_times": {"this_property": ["Our DFT code, r²SCAN+U single point with electric field gradients (28 atoms, 108 k-points, spin-polarised): 43 s on 16 vCPUs (Intel Xeon).", "Our DFT code, r²SCAN+U single point (28 atoms, 108 k-points, spin-polarised): 20 s on 16 vCPUs (AMD EPYC).", "Together these used 17 vCPU-minutes."]}}